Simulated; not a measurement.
{"formula": "CaSc3Al8", "space_group": "P3m1", "property": "Bader charges", "method": {"name": "r²SCAN, with Bader's analysis of the density", "program": "our DFT code", "known_error": "In our tests on over 100 crystals, our DFT code's and VASP's mean charges of an element differed by 0.01 e in the median, and by about 0.3 e at most, in perchlorates, where our DFT code's match a calculation with all the electrons."}, "notes": ["Sites are numbered by element in the order of the structure's list, and are given only where an element's atoms differ by 0.05 e or more.", "A Bader charge is not an oxidation state: in a salt it's usually smaller, and in an alloy it also counts how the atoms share the space.", "Our own script averages the atoms' charges, and gives any maximum of the density on a bond between two like atoms of a non-metal or metalloid to those atoms.", "Electrons between the atoms, as in an electride, count as an atom's unless the density has a maximum there."], "caution": "The crystal's structure or ground state is in some doubt; see the notes after the results.", "values": {"mean_charges_e": {"Ca": 1.22, "Sc": 1.37, "Al": -0.67}, "charges_of_unlike_sites_e": {"Al1": -0.49, "Al2": -0.64, "Al3": -0.69, "Al4": -0.71}, "mean_basin_volumes_Å3": {"Ca": 13.5, "Sc": 13.2, "Al": 21.4}}, "structure": {"cell": {"a": 5.391, "c": 8.92}, "sites": [["Ca", "1a", 0, 0, 0], ["Sc", "1a", 0, 0, 0.369], ["Sc", "1b", "1/3", "2/3", 0.5006], ["Sc", "1b", "1/3", "2/3", 0.8615], ["Al", "1c", "2/3", "1/3", 0.4347], ["Al", "1c", "2/3", "1/3", 0.9333], ["Al", "3d", 0.4962, 0.5038, 0.191], ["Al", "3d", 0.8366, 0.1634, 0.6779]], "relaxed_in": "r²SCAN", "starting_structure": "a calculated one from the Alexandria database"}, "ground_state": {"method": "r²SCAN", "program": "our DFT code", "energy_above_hull_meV_per_atom": 37, "magnetic_order": "none"}, "notes_on_the_results": {"notes": ["The remaining notes are on the crystal's structure and ground state.", "Another structure of this formula, one from Alexandria in space group R3m, lies 9 meV per atom below the crystal."]}, "run_times": {"this_property": ["Our DFT code, r²SCAN single point with Bader charges (12 atoms, 450 k-points): 30 s on 4 vCPUs (AMD EPYC)."]}}